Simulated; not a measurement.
{"formula": "K3Tm(PO4)2", "space_group": "P2_1/m", "property": "orbital make-up of the electronic states", "method": {"name": "r²SCAN, with Löwdin's projections of the states", "program": "our DFT code", "known_error": "In our tests on 61 crystals, our DFT code and VASP agreed within 0.05 eV on a centre and 1 point on a share nine times in ten, but another choice of orbitals often changes a share by 10 to 60% of itself, and typically moves a centre by 0.1 eV, or by 0.3 for an early metal's d and 0.7 for a metal's p."}, "notes": ["Our DFT code projects the states on free atoms' orbitals, made orthogonal by Löwdin's method, and our own script averages over energy, so counts and shares are approximate.", "A shell's centre is the mean energy of the middle 80% of its filled states, over all its element's atoms, and its marks are the means around their 10% and 90% points. Its count includes its share of the bonds, so a formally empty shell has one too.", "What a shell has below the lowest energy that is counted, as in the 2s bands of N, O and F, is left out, so its count can be short.", "Energies are from the valence-band top, and states are counted down to −12 eV, or −17 for K 3p. A shell may have gaps between its marks, so its centre is a mean and needn't be a level. Weight in a distant band can pull a mark far out, and the centre too.", "The shares of the highest filled and the lowest empty state are means over any states that are degenerate with them. Those within 0.3 eV can differ, since a flatter band nearby can outweigh that state.", "The d shell of Tm is wide enough to take in part of the neighbours' states, so its weight in the filled states can be too high.", "The remaining notes are on the crystal's structure and ground state.", "Tm is calculated as trivalent, with its 4f electrons held in the core, so their moment and levels are left out. Its PAW file is pslibrary's, regenerated with an added f projector that was set by agreement with VASP.", "Tm's empty 4f level may really lie below the conduction band, and narrow the gap.", "The gap in r²SCAN is usually too narrow, unless a real 4f level lies inside it."], "caution": "Some of these results are doubtful; see the notes after them.", "structure": {"cell": {"a": 7.355, "b": 5.594, "c": 9.275, "beta": 90.83}, "sites": [["K", "2e", 0.0033, 0.25, 0.1913], ["K", "2e", 0.2964, 0.25, 0.9199], ["K", "2e", 0.865, 0.25, 0.5869], ["Tm", "2e", 0.5073, 0.25, 0.2877], ["P", "2e", 0.3177, 0.25, 0.5725], ["P", "2e", 0.726, 0.25, 0.9083], ["O", "2e", 0.2152, 0.25, 0.4257], ["O", "2e", 0.52, 0.25, 0.535], ["O", "2e", 0.6674, 0.25, 0.0677], ["O", "2e", 0.9327, 0.25, 0.8964], ["O", "4f", 0.2685, 0.0252, 0.6613], ["O", "4f", 0.3522, 0.525, 0.168]], "relaxed_in": "r²SCAN", "starting_structure": "a calculated one from the Materials Project"}, "values": {"filled_shells": {"K 3p": {"electrons_per_atom": 6.0, "centre_eV": -11.41, "lower_mark_eV": -11.7, "upper_mark_eV": -11.1}, "Tm 5d": {"electrons_per_atom": 1.2, "centre_eV": -3.46, "lower_mark_eV": -6.4, "upper_mark_eV": -0.9}, "P 3p": {"electrons_per_atom": 1.1, "centre_eV": -4.76, "lower_mark_eV": -5.3, "upper_mark_eV": -3.1}, "O 2p": {"electrons_per_atom": 5.1, "centre_eV": -2.41, "lower_mark_eV": -5.6, "upper_mark_eV": -0.4}}, "shares_within_0.3_eV_of_the_valence_band_top_percent": {"O 2p": 98, "the rest": 1}, "shares_within_0.3_eV_of_the_conduction_band_bottom_percent": {"Tm 5d": 15, "O 2p": 2, "P 3p": 1, "the rest": 81}, "shares_of_the_highest_filled_state_percent": {"O 2p": 99, "the rest": 1}, "shares_of_the_lowest_empty_state_percent": {"Tm 5d": 10, "O 2p": 1, "P 3p": 1, "the rest": 88}}, "ground_state": {"method": "r²SCAN", "program": "our DFT code", "energy_above_hull_meV_per_atom": 0, "magnetic_order_without_4f_moments": "none"}, "notes_on_the_results": {"notes": ["The highest energy at which K 3p holds most of the states is −11.10 eV, and the next band begins 3.35 eV above that.", "The rest of the states lies in shells that aren't named, such as most elements' outer s, or in no orbital, as between the atoms. At the conduction-band bottom it is so large that the named shells are a poor description. Most metals' empty p shells aren't projected on, so their neighbours' counts and shares take in part of that weight."]}, "run_times": {"this_property": ["Our DFT code, r²SCAN single point with density of states (28 atoms, 60 k-points, 480-point k-mesh for the density of states): 54 s on 16 vCPUs (AMD EPYC)."]}}